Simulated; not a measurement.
{"formula": "Ag3OF", "space_group": "P2_1/c", "property": "relaxed structure and formation energy", "method": {"name": "r²SCAN", "program": "dft", "known_error": "On oxides and halides in our tests, it missed measured formation enthalpies by 0.07 eV per atom and volumes by 1% on average. Its competing phases and elements may have used any of our builds. Put on one zero, their energies agreed within 0.13 meV per atom in nine of ten, but about one magnetic run in fifty ended in another state."}, "notes": ["The hull is built from a list of measured and predicted phases of these elements, in the same method. Most of those were relaxed by a learned potential and then loosely by DFT, which in a few left the potential's cell as it was.", "In our tests the cohesive energies of 22 transition metals missed by 0.4 eV per atom on average, and a compound carries its elements' errors in proportion.", "A label such as Ag1 counts that element's sites, in the structure's order.", "The formation energy is relative to fcc Ag, O₂ molecules and F₂ molecules.", "Our list of phases has no other structure of this formula, so none was compared.", "r²SCAN puts Cu's and Ag's filled d levels too high, so such a compound's gap is typically 0.8 to 1.5 eV too narrow, and can close."], "caution": "Some of these results are doubtful; see the notes after them.", "structure": {"cell": {"a": 5.654, "b": 5.615, "c": 10.203, "beta": 112.08}, "sites": [["Ag", "4e", 0.041, 0.0086, 0.2608], ["Ag", "4e", 0.2001, 0.1555, 0.0107], ["Ag", "4e", 0.3229, 0.6722, 0.1404], ["O", "4e", 0.2563, 0.2117, 0.7279], ["F", "4e", 0.3824, 0.7513, 0.9375]], "relaxed_in": "r²SCAN", "before_relaxation": {"source": "a calculated one from the Alexandria database", "space_group": "P2_1/c", "cell": {"a": 5.655, "b": 5.7, "c": 10.715, "beta": 112.46}, "sites": [["Ag", "4e", 0.0346, 0.0023, 0.2552], ["Ag", "4e", 0.2009, 0.1584, 0.0135], ["Ag", "4e", 0.3185, 0.6693, 0.1381], ["O", "4e", 0.257, 0.2198, 0.725], ["F", "4e", 0.378, 0.7497, 0.9434]]}}, "values": {"formation_energy_eV_per_atom": -0.507, "energy_above_hull_meV_per_atom": 64, "cohesive_energy_eV_per_atom": 2.97, "band_gap_eV": 0.3, "gap_is_direct": false, "least_direct_gap_eV": 0.44, "density_g_per_cm3": 7.94, "volume_Å3_per_atom": 15.01, "magnetic_order": "none", "dimensions_of_bonding": 3, "is_polar": false, "nearest_neighbours_Å": {"Ag–O": 2.09, "Ag–F": 2.26}, "neighbours": {"Ag1": "2 O at 2.09 and 2.12 Å (165° apart), 2 F at 2.55 and 2.83 Å and 7 Ag at 2.75 to 3.12 Å", "Ag2": "1 O at 2.24 Å, 2 F at 2.28 and 2.71 Å and 7 Ag at 2.75 to 3.16 Å", "Ag3": "1 F at 2.26 Å, 2 O at 2.34 and 2.42 Å and 5 Ag at 2.77 to 3.16 Å", "O": "5 Ag at 2.09 to 2.42 Å", "F": "5 Ag at 2.26 to 2.83 Å"}, "lowest_mixture_of_other_formulas": [{"formula": "Ag2F", "space_group": "P-3m1", "share_of_atoms": 0.6, "formation_energy_eV_per_atom": -0.847, "structure_is_from": "the Materials Project"}, {"formula": "AgO", "space_group": "P2_1/c", "share_of_atoms": 0.4, "formation_energy_eV_per_atom": -0.156, "structure_is_from": "the Materials Project"}], "energy_above_that_mixture_meV_per_atom": 64}, "notes_on_the_results": {"notes": ["DFT reaches this structure both by itself and after a learned potential has taken the relaxation's first steps. No distortion of lower symmetry was looked for, except any that an order of spins or orbitals brings, so the crystal may be unstable against one.", "With a gap as narrow as this crystal's, r²SCAN can put the wrong valley lowest, as it does in Ge.", "Through its 2 O and 2 F, Ag1 shares edges with 2 Ag, and corners with 12 Ag (Ag–F/O–Ag 59 to 156°). Through its 1 O and 2 F, Ag2 shares an edge with 1 Ag, and corners with 10 Ag (Ag–F/O–Ag 59 to 138°). Through its 2 O and 1 F, Ag3 shares corners with 12 Ag (Ag–O/F–Ag 73 to 156°).", "No moments survive from a start with parallel spins.", "The band gap is indirect, from a point near k = (0.43, 0, −0.56) to Γ. The least direct gap lies at Γ. Here k is in the reciprocal axes of the conventional cell."]}, "run_times": {"relaxation_and_ground_state": ["The learned potential PET-MAD, first guess at the structure, which DFT may not use (20 atoms): 9 s on 4 vCPUs (Intel Xeon).", "r²SCAN single point, 3 runs (20 atoms): from 26 s (48 k-points, light settings) to 36 s (36 k-points, spin-polarised) on 4 vCPUs (Intel Xeon), summing to 97 s.", "r²SCAN single point, 4 runs (20 atoms): from 6 s (48 k-points, spin-polarised, light settings) to 28 s (192 k-points) on 16 vCPUs (Intel Xeon), summing to 68 s.", "r²SCAN relaxation, 2 runs (20 atoms, 8 steps): 12 s (60 k-points) and 16 s (36 k-points) on 16 vCPUs (Intel Xeon).", "r²SCAN single point with band energies, 4 runs (20 atoms, 90 k-points): from 9 s (bands at 10 k-points) to 24 s (bands at 142 k-points) on 16 vCPUs (Intel Xeon), summing to 70 s.", "Together these used 51 vCPU-minutes."]}}